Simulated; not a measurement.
{"formula": "Cs2Ca2P6O18·2H2O", "space_group": "P2_1/c", "property": "electric field gradients and quadrupole couplings", "method": {"name": "r²SCAN", "program": "dft", "known_error": "In our tests on 74 crystals, 83 quadrupole couplings of various elements lay typically 10% from the measured ones, and within 25% four times in five, though small ones can be far off."}, "notes": ["The gradients are for atoms at rest. Vzz is the tensor's principal value of largest size. A coupling is the size of eQVzz/h, for the isotope's tabulated quadrupole moment Q (Stone, IAEA, INDC(NDS)-0833, 2021). A site's number counts its element's sites in the structure's order.", "Our tests had no ²H. Where water or a CH₃, NH₃ or NH₄ group turns, a measured coupling is an average, and can be far smaller.", "The remaining notes are on the crystal's structure and ground state.", "The gap in r²SCAN is typically 20 to 30% too narrow, by our tests."], "structure": {"cell": {"a": 9.067, "b": 12.355, "c": 9.869, "beta": 116.74}, "sites": [["Cs", "4e", 0.0636, 0.202, 0.045], ["Ca", "4e", 0.4119, 0.604, 0.7252], ["H", "4e", 0.3187, 0.1612, 0.4695], ["H", "4e", 0.4279, 0.2359, 0.0003], ["P", "4e", 0.1007, 0.5212, 0.8417], ["P", "4e", 0.2622, 0.0147, 0.8573], ["P", "4e", 0.3184, 0.6144, 0.1372], ["O", "4e", 0.089, 0.0616, 0.732], ["O", "4e", 0.1138, 0.0987, 0.3449], ["O", "4e", 0.1482, 0.5663, 0.009], ["O", "4e", 0.1853, 0.5864, 0.7703], ["O", "4e", 0.244, 0.5153, 0.4951], ["O", "4e", 0.2858, 0.5955, 0.2832], ["O", "4e", 0.318, 0.7331, 0.1152], ["O", "4e", 0.3873, 0.0971, 0.8673], ["O", "4e", 0.4022, 0.2046, 0.5505], ["O", "4e", 0.46, 0.5486, 0.1478]], "relaxed_in": "r²SCAN", "starting_structure": "a calculated one from the Materials Project"}, "values": {"sites": {"Cs": {"Vzz_1e21_V_per_m2": 3.72, "asymmetry": 0.53, "isotope": "133Cs", "quadrupole_coupling_size_MHz": 0.309, "highest_NQR_line_MHz": 0.064}, "Ca": {"Vzz_1e21_V_per_m2": -2.12, "asymmetry": 0.5, "isotope": "43Ca", "quadrupole_coupling_size_MHz": 2.1, "highest_NQR_line_MHz": 0.437}, "H1": {"Vzz_1e21_V_per_m2": 3.55, "asymmetry": 0.14, "isotope": "2H", "quadrupole_coupling_size_MHz": 0.245, "highest_NQR_line_MHz": 0.193}, "H2": {"Vzz_1e21_V_per_m2": 3.92, "asymmetry": 0.12, "isotope": "2H", "quadrupole_coupling_size_MHz": 0.271, "highest_NQR_line_MHz": 0.212}, "P1": {"Vzz_1e21_V_per_m2": -7.89, "asymmetry": 0.44}, "P2": {"Vzz_1e21_V_per_m2": -7.67, "asymmetry": 0.65}, "P3": {"Vzz_1e21_V_per_m2": -8.09, "asymmetry": 0.51}, "O1": {"Vzz_1e21_V_per_m2": 13.4, "asymmetry": 0.4, "Vzz_axis": "at 23° to its shortest bond (to P)", "isotope": "17O", "quadrupole_coupling_size_MHz": 8.29, "highest_NQR_line_MHz": 2.41}, "O2": {"Vzz_1e21_V_per_m2": 7.85, "asymmetry": 0.33, "Vzz_axis": "towards a neighbouring P", "isotope": "17O", "quadrupole_coupling_size_MHz": 4.86, "highest_NQR_line_MHz": 1.43}, "O3": {"Vzz_1e21_V_per_m2": 13.2, "asymmetry": 0.45, "Vzz_axis": "at 24° to its shortest bond (to P)", "isotope": "17O", "quadrupole_coupling_size_MHz": 8.18, "highest_NQR_line_MHz": 2.36}, "O4": {"Vzz_1e21_V_per_m2": 8.02, "asymmetry": 0.2, "Vzz_axis": "towards a neighbouring P", "isotope": "17O", "quadrupole_coupling_size_MHz": 4.96, "highest_NQR_line_MHz": 1.48}, "O5": {"Vzz_1e21_V_per_m2": 8.05, "asymmetry": 0.06, "Vzz_axis": "towards a neighbouring P", "isotope": "17O", "quadrupole_coupling_size_MHz": 4.99, "highest_NQR_line_MHz": 1.49}, "O6": {"Vzz_1e21_V_per_m2": 13.1, "asymmetry": 0.42, "Vzz_axis": "at 24° to its shortest bond (to P)", "isotope": "17O", "quadrupole_coupling_size_MHz": 8.12, "highest_NQR_line_MHz": 2.36}, "O7": {"Vzz_1e21_V_per_m2": 8.04, "asymmetry": 0.11, "Vzz_axis": "towards a neighbouring P", "isotope": "17O", "quadrupole_coupling_size_MHz": 4.97, "highest_NQR_line_MHz": 1.49}, "O8": {"Vzz_1e21_V_per_m2": 8.22, "asymmetry": 0.15, "Vzz_axis": "towards a neighbouring P", "isotope": "17O", "quadrupole_coupling_size_MHz": 5.09, "highest_NQR_line_MHz": 1.52}, "O9": {"Vzz_1e21_V_per_m2": -14.6, "asymmetry": 0.78, "Vzz_axis": "at 89° to the line to its nearest atom, an H", "isotope": "17O", "quadrupole_coupling_size_MHz": 9.01, "highest_NQR_line_MHz": 2.47}, "O10": {"Vzz_1e21_V_per_m2": 7.74, "asymmetry": 0.1, "Vzz_axis": "towards a neighbouring P", "isotope": "17O", "quadrupole_coupling_size_MHz": 4.79, "highest_NQR_line_MHz": 1.43}}}, "ground_state": {"method": "r²SCAN", "program": "dft", "energy_above_hull_meV_per_atom": 19, "magnetic_order": "none"}, "notes_on_the_results": {"notes": ["By Löwdin's projections, O1's p orbital along the axis of Vzz holds 1.48 electrons, and the two across it 1.80 each on average; O3's p orbital along the axis of Vzz holds 1.48 electrons, and the two across it 1.80 each on average; O9's p orbital along the axis of Vzz holds 1.92 electrons, and the two across it 1.57 each on average. These counts move charge from anions to cations, so they compare only between sites with like neighbours, and to about 0.03 electron. In our tests such counts followed large changes of a gradient, but not always those of about 10%."]}, "run_times": {"this_property": ["r²SCAN single point with electric field gradients (68 atoms, 48 k-points): 36 s on 16 vCPUs (AMD EPYC).", "r²SCAN single point (68 atoms, 48 k-points): 59 s on 16 vCPUs (AMD EPYC).", "Together these used 25 vCPU-minutes."]}}